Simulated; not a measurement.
{"material": "amorphous In₅₂Sn₄₈ oxide", "family": "amorphous oxide semiconductors", "design": {"base": "In", "second": "Sn", "second_percent": 48, "third": null, "third_percent": 0, "fourth": null, "fourth_percent": 0}, "nominal_atomic_percent": {"In": 18.98, "O": 63.5, "Sn": 17.52}, "method": "One cell of this glass, which learned potentials quenched from the melt and DFT then relaxed. One cell's values scatter about the glass's. Springs kept the hot anions from pairing. So fast a quench leaves more disorder than a real glass has, and the composition may really crystallise or unmix. VASP then calculated the cells in r²SCAN+rVV10 at one k-point, without spin. A cell counts as relaxed if no force is over 0.15 eV/Å. A learned potential proposes how the ions follow a strain or a field, and directions in which it slides are pinned. That can leave one cell's modulus a fifth too high. The moduli are Voigt's averages, an upper bound. Neighbours are counted within 1.32 times the cation's usual distance to its three nearest anions, and their means are over the cations. The mean bond length averages each kind of bond's median. The formation energy is from the elements' crystals and molecules, whose runs had their own cutoff and k-meshes, with no correction. The electrons' responses are plain r²SCAN's. ε∞ is from our DFT code, by perturbation theory on a 3×3×3 mesh, with the cells as VASP had relaxed them. The ions' part of κ is VASP's, with Born charges from a finite field at one k-point. The spectrum is VASP's, of independent electrons on a 3×3×3 mesh, with the empty bands raised by HSE06's shift. Tauc's line is fitted where α is 30,000 to 200,000 per cm, and no gap is given where it ends well below the cells' lowest transitions. The index is at 633 nm, from our DFT code's ε∞, with that spectrum's dispersion.", "check_against_measurements": {"summary": "Against measurements on dense films and bulk glasses of oxides and oxynitrides, this method's mean error, and its root-mean-square error in a change, were: density 1% low and 5% (45 cases); Young's modulus 18% low and 21% (29 cases); index 1% high and 3% (34 cases); dielectric constant κ 3% low and 37% (76 cases); Tauc gap 13% low and 23% (31 cases, and 1 with no value). Over amorphous materials of all sorts, they were 1% high and 2% for 50 bond lengths, and 1% high and 13% for 53 coordination numbers. No formation energy or thermal conductivity was compared. Those cases had ε∞ from VASP's finite field at one k-point, so the index and κ with our DFT code's ε∞ haven't been compared with measurements.", "properties": {"density": {"bar": "met", "least_change_taken_as_resolved": "12%"}, "Young's modulus": {"bar": "missed, with an error in a change of 21% (23% among films), against a bar of 11% and 64% for predicting no change", "least_change_taken_as_resolved": "26%"}, "refractive index": {"bar": "missed, with an error in a change of 4.1% among films, against a bar of 3.5% and 19% for predicting no change", "least_change_taken_as_resolved": "7%"}, "dielectric constant κ": {"bar": "missed, with an error in a change of 37% (45% among films), against a bar of 15% and 90% for predicting no change", "least_change_taken_as_resolved": "57%"}, "mean bond length": {"bar": "missed, with an error in a change of 2.7% among films, against a bar of 2% and 22% for predicting no change", "least_change_taken_as_resolved": "4%"}, "mean coordination number": {"bar": "missed, with an error in a change of 13% (15% among films), against a bar of 10% and 69% for predicting no change", "least_change_taken_as_resolved": "17%"}}}, "atoms_in_the_cell": {"In": 20, "O": 66, "Sn": 18}, "density_g_per_cm3": 6.731, "youngs_modulus_gpa": 124.648, "mean_coordination": 5.763, "mean_bond_length_angstrom": 2.113, "formation_energy_ev_per_atom": -1.796, "static_dielectric_constant": 16.08, "refractive_index": 2.152, "bulk_modulus_gpa": 120.418, "shear_modulus_gpa": 46.949, "electronic_dielectric_constant": 4.364, "hse06_gap_between_levels_at_gamma_ev": 2.166, "failures": [], "structure_from_the_learned_potential": {"cubic_cell_side_angstrom": 11.07, "positions_angstrom": {"In": [[9.991, 2.088, 6.107], [10.613, 7.518, 4.115], [5.95, 5.934, 2.487], [1.422, 1.315, 3.608], [3.013, 5.283, 8.266], [5.193, 0.041, 5.088], [0.098, 4.473, 1.758], [7.491, 6.42, 8.72], [1.327, 1.9, 9.337], [7.92, 2.503, 3.465], [8.619, 2.06, 9.091], [4.423, 7.959, 10.678], [10.267, 4.708, 9.338], [2.687, 6.608, 2.482], [8.992, 10.439, 3.575], [5.077, 0.996, 8.514], [1.28, 6.781, 10.629], [1.212, 4.84, 5.12], [8.155, 10.165, 7.001], [10.229, 1.461, 1.13]], "O": [[6.869, 9.365, 0.563], [7.18, 8.039, 6.948], [4.027, 9.712, 0.686], [5.28, 0.831, 10.526], [4.433, 9.583, 3.782], [10.533, 2.561, 10.221], [5.65, 0.301, 1.961], [11.051, 10.614, 0.338], [10.875, 0.093, 2.881], [9.302, 8.164, 10.465], [6.275, 10.408, 8.004], [2.99, 7.261, 4.515], [9.335, 8.984, 5.058], [2.335, 0.073, 2.135], [0.911, 5.907, 8.604], [0.549, 0.011, 8.846], [6.08, 7.682, 9.44], [4.255, 9.554, 6.357], [2.685, 1.991, 10.874], [9.567, 3.559, 7.727], [2.86, 5.031, 6.222], [7.36, 8.694, 2.925], [1.545, 8.883, 6.733], [9.145, 3.525, 1.811], [4.696, 1.876, 6.591], [0.749, 5.832, 3.259], [5.918, 6.916, 4.391], [9.775, 9.112, 7.903], [5.92, 1.828, 4.274], [1.71, 8.002, 1.211], [6.703, 2.333, 8.238], [10.458, 3.991, 5.181], [8.723, 6.389, 4.685], [7.118, 5.13, 7.119], [10.743, 5.603, 0.099], [9.004, 1.167, 4.537], [2.96, 0.656, 8.101], [10.01, 8.563, 2.285], [8.605, 0.096, 10.105], [2.739, 2.9, 4.472], [3.973, 3.767, 9.271], [2.275, 5.018, 1.011], [3.234, 6.437, 10.034], [7.543, 2.339, 10.963], [7.762, 6.222, 1.459], [5.259, 4.268, 5.275], [0.174, 6.593, 5.88], [9.448, 6.289, 7.862], [8.385, 0.668, 1.927], [2.962, 0.259, 5.016], [3.802, 9.168, 9.03], [7.999, 3.368, 5.458], [9.138, 0.816, 7.485], [4.506, 6.766, 7.26], [6.564, 3.871, 2.65], [5.538, 4.878, 0.488], [1.69, 3.098, 7.685], [4.72, 7.436, 1.687], [8.203, 4.874, 9.971], [7.055, 10.12, 5.151], [0.644, 2.564, 2.118], [0.833, 8.506, 9.343], [4.09, 2.603, 1.764], [0.783, 1.389, 5.625], [4.076, 5.189, 3.296], [1.157, 8.976, 3.816]], "Sn": [[0.844, 9.695, 1.924], [4.374, 6.084, 5.381], [9.001, 5.04, 6.197], [5.334, 8.599, 7.749], [4.631, 3.225, 3.596], [2.614, 1.87, 6.363], [3.821, 0.68, 0.915], [5.449, 9.334, 2.14], [7.059, 0.394, 0.392], [2.108, 9.9, 8.351], [7.514, 4.205, 0.664], [0.019, 7.569, 7.59], [3.755, 3.905, 0.162], [10.164, 9.868, 9.75], [6.34, 3.29, 6.579], [8.398, 8.082, 1.132], [2.764, 9.224, 5.005], [7.49, 8.025, 4.926]]}}, "structure_relaxed_by_dft": {"cubic_cell_side_angstrom": 11.063, "positions_angstrom": {"In": [[9.985, 2.086, 6.107], [10.61, 7.494, 4.105], [5.947, 5.935, 2.496], [1.418, 1.306, 3.61], [3.006, 5.274, 8.261], [5.195, 0.036, 5.086], [0.109, 4.462, 1.756], [7.496, 6.444, 8.714], [1.318, 1.901, 9.329], [7.914, 2.499, 3.461], [8.614, 2.064, 9.086], [4.405, 7.943, 10.676], [10.256, 4.711, 9.34], [2.688, 6.611, 2.483], [8.989, 10.435, 3.592], [5.061, 1.019, 8.517], [1.267, 6.784, 10.617], [1.214, 4.819, 5.113], [8.149, 10.162, 6.997], [10.217, 1.457, 1.127]], "O": [[6.885, 9.364, 0.562], [7.173, 8.043, 6.95], [4.03, 9.711, 0.681], [5.281, 0.833, 10.525], [4.429, 9.577, 3.772], [10.528, 2.566, 10.221], [5.656, 0.301, 1.973], [11.038, 10.597, 0.337], [10.868, 0.079, 2.892], [9.302, 8.154, 10.453], [6.255, 10.425, 7.982], [2.998, 7.26, 4.518], [9.348, 8.964, 5.06], [2.33, 0.07, 2.129], [0.907, 5.904, 8.596], [0.54, 0.013, 8.838], [6.074, 7.692, 9.445], [4.253, 9.538, 6.345], [2.7, 1.972, 10.848], [9.571, 3.558, 7.722], [2.86, 5.025, 6.22], [7.362, 8.67, 2.923], [1.533, 8.887, 6.716], [9.139, 3.527, 1.811], [4.687, 1.897, 6.591], [0.756, 5.825, 3.256], [5.915, 6.917, 4.399], [9.759, 9.098, 7.892], [5.915, 1.82, 4.267], [1.724, 8.001, 1.199], [6.701, 2.343, 8.243], [10.444, 3.985, 5.163], [8.719, 6.378, 4.685], [7.106, 5.144, 7.12], [10.727, 5.606, 0.109], [8.995, 1.168, 4.544], [2.951, 0.652, 8.084], [10.019, 8.534, 2.273], [8.605, 0.096, 10.106], [2.734, 2.906, 4.468], [3.995, 3.757, 9.255], [2.267, 4.997, 1.017], [3.224, 6.411, 10.035], [7.538, 2.34, 10.96], [7.752, 6.219, 1.447], [5.255, 4.275, 5.277], [0.191, 6.58, 5.872], [9.443, 6.293, 7.847], [8.38, 0.658, 1.932], [2.957, 0.262, 5.009], [3.779, 9.153, 9.027], [7.98, 3.366, 5.459], [9.122, 0.818, 7.483], [4.5, 6.771, 7.267], [6.557, 3.872, 2.657], [5.535, 4.865, 0.486], [1.691, 3.115, 7.684], [4.717, 7.431, 1.69], [8.195, 4.881, 9.962], [7.062, 10.111, 5.137], [0.642, 2.552, 2.118], [0.833, 8.503, 9.332], [4.093, 2.597, 1.763], [0.781, 1.391, 5.632], [4.069, 5.187, 3.293], [1.161, 8.947, 3.801]], "Sn": [[0.843, 9.684, 1.922], [4.373, 6.088, 5.39], [8.997, 5.032, 6.193], [5.326, 8.607, 7.754], [4.63, 3.226, 3.595], [2.612, 1.88, 6.358], [3.828, 0.681, 0.926], [5.455, 9.325, 2.138], [7.056, 0.396, 0.396], [2.096, 9.894, 8.335], [7.512, 4.206, 0.663], [0.017, 7.563, 7.576], [3.755, 3.903, 0.156], [10.153, 9.862, 9.735], [6.333, 3.31, 6.592], [8.402, 8.072, 1.129], [2.759, 9.221, 4.993], [7.494, 8.014, 4.929]]}}, "run_times": ["melt and quench on the learned potential PET-MAD-S 1.6, 6 runs (96 to 104 atoms): 10,281 to 15,500 s each on 4 vCPUs (AMD EPYC).", "r²SCAN response to a field in our DFT code, 4 runs (96 to 104 atoms): 29 to 34 s each on one H100."]}